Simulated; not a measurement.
{"formula": "BaLa2NiO5", "space_group": "Immm", "property": "effective masses", "method": {"name": "r²SCAN+U without spin–orbit coupling or phonons, as the bare bands' conductivity masses, averaged over each edge's carriers at 300 K", "program": "The DFT code and BoltzTraP2 26.3.1", "known_error": "We have no test on magnets, whose masses depend strongly on the functional and the U."}, "notes": ["A carrier's mass is the harmonic mean over directions.", "The distance to the next band is the least at one k-point, among the states within 0.1 eV of the edge.", "The moments are held in their order, which a real crystal may have lost at 300 K. Another order, even of nearly the same energy, can halve or double a heavy mass.", "These masses can depend strongly on the U, and with the same U two codes differed by a quarter in one of our tests. Real carriers in such a crystal may hop as small polarons, which are left out.", "The remaining notes are on the crystal's structure and ground state.", "In our tests on oxides of divalent Mn or Ni, the gap in r²SCAN with a U was mostly too narrow, by up to 1.8 eV.", "r²SCAN+U can choose the wrong magnetic order, or give one to a crystal that really has none."], "values": {"electron_mass_mₑ": 0.94, "electron_masses_by_direction_mₑ": {"along c": 0.6, "along b": 0.95, "along a": 2.0}, "electron_density_of_states_mass_mₑ": 0.99, "effective_density_of_conduction_states_at_300_K_per_cm3": 2.5e+19, "distance_to_the_next_conduction_band_of_its_spin_eV": 0.87, "hole_mass_mₑ": 2.0, "hole_masses_by_direction_mₑ": {"along a": 1.0, "along c": 2.1, "along b": 17}, "hole_density_of_states_mass_mₑ": 5.1, "effective_density_of_valence_states_at_300_K_per_cm3": 2.9e+20, "distance_to_the_next_valence_band_of_its_spin_eV": 0.11}, "structure": {"cell": {"a": 3.888, "b": 6.038, "c": 11.851}, "sites": [["Ba", "2a", 0, 0, 0], ["La", "4j", 0.5, 0, 0.2979], ["Ni", "2c", 0.5, 0.5, 0], ["O", "2d", 0.5, 0, 0.5], ["O", "8l", 0, 0.2422, 0.3584]], "relaxed_in": "r²SCAN+U (U = 2.4 eV on Ni)", "starting_structure": "a calculated one from the Open Quantum Materials Database"}, "ground_state": {"method": "r²SCAN+U", "program": "dft", "energy_above_hull_meV_per_atom": 0, "magnetic_order": "antiferromagnetic"}, "notes_on_the_results": {"notes": ["The magnetic cell is twice as large as the crystal's primitive cell. That folds the bands, so the next band can be the same one, brought from another wavevector."]}, "run_times": {"this_property": ["r²SCAN+U single point with band energies, 6 runs (18 atoms, 160 k-points, spin-polarised): from 17 s (bands at 1 k-point) to 74 s (bands at 320 k-points) on 16 vCPUs (AMD EPYC), summing to 4.8 min.", "BoltzTraP2, band interpolation and Boltzmann transport (18 atoms, 12 bands, 570 irreducible k-points): 7 s on 4 vCPUs (AMD EPYC).", "Together these used 78 vCPU-minutes."]}}